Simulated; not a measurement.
{"formula": "CaMg3Cu8", "space_group": "R3m", "property": "relaxed structure and formation energy", "method": {"name": "r²SCAN", "program": "dft", "known_error": "On alloys and other crystals with few anions or none in our tests, it missed measured formation enthalpies by 0.05 eV per atom and volumes by 1.5% on average. Its competing phases and elements may have used any of our builds. Put on one zero, their energies agreed within 0.13 meV per atom in nine of ten, but about one magnetic run in fifty ended in another state."}, "notes": ["A learned potential took the relaxation's first steps, and DFT finished it. No distortion of lower symmetry was looked for, except any that an order of spins or orbitals brings, so the crystal may be unstable against one.", "The hull is built from a list of measured and predicted phases of these elements, in the same method. Most of those were relaxed by a learned potential and then loosely by DFT, which in a few left the potential's cell as it was.", "In our tests the cohesive energies of 22 transition metals missed by 0.4 eV per atom on average, and a compound carries its elements' errors in proportion.", "The states at the Fermi level are averaged over about 0.1 eV.", "A label such as Mg1 counts that element's sites, in the structure's order.", "The formation energy is relative to fcc Ca, hcp Mg and fcc Cu.", "Our list of phases has no other structure of this formula, so none was compared."], "values": {"formation_energy_eV_per_atom": -0.121, "energy_above_hull_meV_per_atom": 4, "cohesive_energy_eV_per_atom": 3.32, "band_gap_eV": 0.0, "states_at_fermi_level_per_eV_per_atom": 0.4, "unenhanced_sommerfeld_coefficient_mJ_per_K2_per_mol_of_atoms": 0.95, "density_g_per_cm3": 5.83, "volume_Å3_per_atom": 14.75, "magnetic_order": "none", "dimensions_of_bonding": 3, "is_polar": true, "nearest_neighbours_Å": {"Cu–Cu": 2.47, "Mg–Cu": 2.82, "Ca–Cu": 2.93}, "neighbours": {"Ca": "12 Cu (3 at 2.93, 6 at 2.95 and 3 at 3.00 Å) and 4 Mg (3 at 3.12 and 1 at 3.17 Å)", "Mg1": "12 Cu (3 at 2.82, 3 at 2.91 and 6 at 2.95 Å), 3 Mg at 3.01 Å and 1 Ca at 3.17 Å", "Mg2": "12 Cu (3 at 2.86, 3 at 2.92 and 6 at 2.93 Å) and 4 Mg (1 at 2.94 and 3 at 3.01 Å)", "Mg3": "12 Cu (6 at 2.86, 3 at 2.96 and 3 at 3.15 Å), 1 Mg at 2.94 Å and 3 Ca at 3.12 Å", "Cu1": "6 Cu (3 at 2.53 and 3 at 2.57 Å), 3 Ca at 2.93 Å and 3 Mg at 2.96 Å [icosahedron]", "Cu2": "6 Cu (3 at 2.47 and 3 at 2.48 Å) and 6 Mg (3 at 2.91 and 3 at 2.92 Å) [icosahedron]", "Cu3": "6 Cu at 2.47 to 2.57 Å, 4 Mg (1 at 2.86, 2 at 2.95 and 1 at 3.15 Å) and 2 Ca at 2.95 Å [icosahedron]", "Cu4": "6 Cu (3 at 2.48, 2 at 2.51 and 1 at 2.53 Å), 5 Mg (1 at 2.82, 2 at 2.86 and 2 at 2.93 Å) and 1 Ca at 3.00 Å [icosahedron]"}, "lowest_mixture_of_other_formulas": [{"formula": "CaMg2Cu9", "space_group": "P6_3/mmc", "share_of_atoms": 0.667, "formation_energy_eV_per_atom": -0.123, "structure_is_from": "OQMD"}, {"formula": "MgCu2", "space_group": "Fd-3m", "share_of_atoms": 0.25, "formation_energy_eV_per_atom": -0.126, "structure_is_from": "the Materials Project"}, {"formula": "CaMg2", "space_group": "P6_3/mmc", "share_of_atoms": 0.083, "formation_energy_eV_per_atom": -0.131, "structure_is_from": "the Materials Project"}], "energy_above_that_mixture_meV_per_atom": 4}, "structure": {"cell": {"a": 4.985, "c": 24.674}, "sites": [["Ca", "3a", 0, 0, 0], ["Mg", "3a", 0, 0, 0.1285], ["Mg", "3a", 0, 0, 0.4981], ["Mg", "3a", 0, 0, 0.6173], ["Cu", "3a", 0, 0, 0.3112], ["Cu", "3a", 0, 0, 0.8121], ["Cu", "9b", 0.1661, 0.8339, 0.3977], ["Cu", "9b", 0.1677, 0.8323, 0.8935]], "relaxed_in": "r²SCAN", "before_relaxation": {"source": "a calculated one from the Alexandria database", "space_group": "R3m", "cell": {"a": 5.064, "c": 24.722}, "sites": [["Ca", "3a", 0, 0, 0], ["Mg", "3a", 0, 0, 0.1293], ["Mg", "3a", 0, 0, 0.4988], ["Mg", "3a", 0, 0, 0.618], ["Cu", "3a", 0, 0, 0.3118], ["Cu", "3a", 0, 0, 0.8127], ["Cu", "9b", 0.166, 0.834, 0.398], ["Cu", "9b", 0.1678, 0.8322, 0.8939]]}}, "notes_on_the_results": {"notes": ["The relaxed crystal is itself among the listed phases, one from Alexandria.", "No lower state came from starting with parallel spins."]}, "run_times": {"relaxation_and_ground_state": ["The learned potential PET-MAD, first guess at the structure, which DFT may not use (12 atoms): 16 s on 4 vCPUs (AMD EPYC).", "r²SCAN single point, 5 runs (12 atoms): from 16 s (196 k-points, light settings) to 33 s (500 k-points) on 4 vCPUs (AMD EPYC), summing to 2.1 min.", "r²SCAN relaxation (12 atoms, 256 k-points, 4 steps): 10 s on 16 vCPUs (AMD EPYC).", "r²SCAN single point with band energies (12 atoms, 256 k-points, bands at 150 k-points): 20 s on 16 vCPUs (AMD EPYC).", "Together these used 17 vCPU-minutes."]}}